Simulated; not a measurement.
{"formula": "Ba13Sn8Si6As22", "space_group": "I-42m", "property": "doping limits", "method": {"name": "r²SCAN+rVV10 supercells of the charged native defects, at one k-point, corrected for their size, and set against HSE06's band edges", "program": "VASP 6.6.1, with our DFT code for the band edges and the permittivity, and pydefect 0.10.1 for the correction", "known_error": "Where two crystals' limits differed by 0.75 eV or more, the one with the lower value had reached the higher measured carrier density in 26 of 26 p-type pairs, mostly against three oxides, and 36 of 47 n-type ones, and in wide gaps the limits can be too hopeful by 0.7 eV or more."}, "notes": ["A limit is the Fermi level at which the first of these native defects costs nothing, and says nothing of whether a dopant dissolves or is shallow."], "caution": "Some of these results are doubtful; see the notes after them.", "structure": {"cell": {"a": 14.488, "c": 13.624}, "sites": [["Ba", "2a", 0, 0, 0], ["Ba", "8i", 0.1675, 0.1675, 0.326], ["Ba", "16j", 0.1255, 0.367, 0.5844], ["Sn", "16j", 0.0497, 0.2279, 0.8334], ["Si", "4d", 0, 0.5, 0.25], ["Si", "8i", 0.0846, 0.0846, 0.5994], ["As", "4e", 0, 0, 0.2844], ["As", "8g", 0.1868, 0, 0.5], ["As", "8i", 0.1695, 0.1695, 0.9738], ["As", "8i", 0.1791, 0.1791, 0.6981], ["As", "16j", 0.0922, 0.3982, 0.3444]], "relaxed_in": "r²SCAN+rVV10", "starting_structure": "a measured one from the Crystallography Open Database"}, "values": {"host_band_gap_eV": 1.18, "p_type_limit_above_valence_band_eV": -0.07, "n_type_limit_below_conduction_band_eV": -0.11, "growth_for_these_limits": "the best for each doping"}, "ground_state": {"method": "r²SCAN+rVV10", "program": "our DFT code", "energy_above_hull_meV_per_atom": 0, "magnetic_order": "none"}, "notes_on_the_results": {"notes": ["The limits are from vacancies of Ba, Sn, Si and As; the vacancy of a whole SiAs₄ ion; interstitial Ba, Sn, Si and As; the antisites As on Ba, As on Si, As on Sn, Ba on As, Si on Sn, Sn on Ba, Si on As, Sn on As and Sn on Si. Of the sites of As, only three were calculated. Net charges are in brackets, with any spin. With its electrons paired, each is taken at its usual charges, or, if it has none, at growing charges of both signs, up to one that is too great for it, and beyond 4 only as far as its ions' full charges lead. Unpaired electrons are tried where one of those states has a level for them. A listed state needn't be the defect's stable one anywhere in the gap, and at a high charge may include carriers that the host traps beside it. No molecular ion was calculated as an interstitial. The supercell has 49 atoms, and its images lie 12.3 Å apart. There, at one mean-value k-point, away from Γ, VASP relaxed 144 defect structures with PBEsol, and then, with r²SCAN+rVV10, each defect's best at each charge that it held. A relaxation stops, often at its first step in the second functional, once it is predicted to gain under 4 meV more in the first or 8 meV in the second, and that gain is counted. One that runs out of steps may have up to 50 meV left. The size correction (after Kumagai and Oba) uses a static permittivity taken as 20 to 23 by axis. In our DFT code's perturbation theory with r²SCAN a polar vibration is too near zero in frequency to fix the permittivity, and that vibration is taken as real and very soft.", "Aligned by the mean electrostatic potential, HSE06's valence-band top lies 0.15 eV below r²SCAN+rVV10's, and its conduction-band bottom 0.12 eV above r²SCAN+rVV10's, whose gap is 0.90 eV with the supercell's settings. These values leave out spin–orbit coupling, which narrows the ground state's gap by 0.02 eV. The chemical potentials are bounded by the crystal's competing phases, calculated in our DFT code with r²SCAN+rVV10 at 0 K. Any lower form of its own formula is ignored.", "p-type limit: −0.07 eV, counted from the valence-band top into the gap, and so inside the band. Only with the Fermi level there would interstitial As (+) cost nothing. By HSE06's edges that is too near the edge to tell whether p-type doping is hindered. This is in the growth that favours p-type doping most, with chemical potentials, counted from the elements at 0 K, of −2.36 eV for Ba, −0.09 eV for Sn, 0.00 eV for Si and −0.49 eV for As, in equilibrium with elemental Si, solid Ba₃Sn₂As₄ from the Materials Project and solid Ba₃Si₂As₄ from the Materials Project.", "In that growth, with the Fermi level at the valence-band top, the formation energies, in the order in which the donors would pin it, are 0.07 eV for interstitial As (+), 0.38 eV for As on Sn (+), 1.18 eV for interstitial As (3+), 0.40 eV for Si on Sn (+, spin 1/2), 0.80 eV for Si on Sn (2+), 1.67 eV for interstitial Si (4+), 0.52 eV for the As vacancy (+), 1.07 eV for interstitial As (2+, spin 1/2), 2.44 eV for interstitial Sn (4+), 1.96 eV for interstitial Si (3+, spin 1/2), 2.67 eV for Ba on As (4+, spin 1/2), 1.43 eV for interstitial Sn (2+), 2.15 eV for interstitial Sn (3+, spin 1/2), 3.65 eV for Ba on As (5+), 6.12 eV for the SiAs₄ vacancy (8+), 2.32 eV for Ba on As (3+), 1.67 eV for Sn on Ba (2+), 5.94 eV for the SiAs₄ vacancy (7+, spin 1/2), 1.77 eV for interstitial Ba (2+), 1.00 eV for As on Si (+), 2.63 eV for Ba on As (2+, spin 1/2), 1.71 eV for Sn on Ba (+, spin 1/2), 1.92 eV for interstitial Sn (+, spin 1/2), 2.07 eV for As on Ba (+) and 3.09 eV for Ba on As (+). Where a defect costs more at a greater charge, by these energies it never takes that charge with the Fermi level in the gap. For a lower form of Ba on As (+) and a lower form of Ba on As (5+) there is only a rough estimate from PBEsol, by which each would pin the Fermi level later. Interstitial As (+) has 1 As at 2.51 Å and 1 Sn at 2.87 Å.", "n-type limit: −0.11 eV, counted from the conduction-band bottom into the gap, and so inside the band. Only with the Fermi level there would the Ba vacancy (2−) cost nothing. By HSE06's edges that is too near the edge to tell whether n-type doping is hindered. This is in the same growth.", "In that growth, with the Fermi level at the conduction-band bottom, the formation energies, in the order in which the acceptors would pin it, are 0.22 eV for the Ba vacancy (2−), 0.45 eV for the Si vacancy (4−), 0.34 eV for the Sn vacancy (2−), 0.32 eV for Si on As (−), 0.33 eV for interstitial As (−), 1.22 eV for As on Ba (3−), 0.42 eV for Sn on As (−), 2.50 eV for As on Ba (5−), 1.22 eV for Sn on Si (2−), 2.11 eV for the As vacancy (3−), 1.69 eV for the As vacancy (2−, spin 1/2), 1.85 eV for As on Ba (2−, spin 1/2), 3.01 eV for interstitial As (3−), 1.12 eV for the Sn vacancy (−, spin 1/2), 1.49 eV for the As vacancy (−), 1.53 eV for As on Ba (−), 5.25 eV for Ba on As (3−), 4.70 eV for Ba on As (2−, spin 1/2) and 3.85 eV for Ba on As (−). Where a defect costs more at a greater charge, by these energies it never takes that charge with the Fermi level in the gap. For a lower form of Ba on As (3−) there is only a rough estimate from PBEsol, by which it would pin the Fermi level later. Around the Ba vacancy (2−), its 7 nearest As (at first 3.23 to 3.61 Å away) move by up to 0.1 Å outwards and 0.1 Å inwards, its nearest Si (at first 3.48 Å away) moves about 0.05 Å inwards, and its nearest Sn (at first 3.57 Å away) moves about 0.15 Å inwards.", "The As vacancy (3+), the As vacancy (2+), As on Ba (3+) and As on Ba (2+) are left out, since each doesn't hold that charge here, and takes electrons from the valence band or from distant atoms. Interstitial As (2−), As on Ba (4−) and Sn on Si (−) are left out, since each doesn't hold that charge here, and gives electrons to the conduction band or to distant atoms. Whether a defect holds a charge was tested only in PBEsol or r²SCAN, so a state that is left out might be held with the Fermi level between r²SCAN's band edge and HSE06's. Both limits lie beyond r²SCAN's own band edges, so such a state could pin the Fermi level sooner. A hole or an electron in a wide orbital that is made of a band's own states is taken to move with that band's edge from r²SCAN to HSE06. The formation energies above include that change, which is 0.30 eV for the SiAs₄ vacancy (8+), 0.61 eV for the SiAs₄ vacancy (7+, spin 1/2), 0.30 eV for interstitial Sn (4+), 0.15 eV for interstitial Sn (3+, spin 1/2), 0.30 eV for Ba on As (5+), 0.15 eV for Ba on As (4+, spin 1/2), 0.30 eV for Si on Sn (2+), 0.30 eV for Sn on Ba (2+), 0.15 eV for Sn on Ba (+, spin 1/2), 0.50 eV for the As vacancy (3−), 0.25 eV for the As vacancy (−), 0.25 eV for the As vacancy (2−, spin 1/2), 0.15 eV for the Sn vacancy (−, spin 1/2), 0.25 eV for interstitial As (3−), 0.25 eV for As on Ba (5−), 0.15 eV for As on Ba (2−, spin 1/2), 0.50 eV for Ba on As (3−), 0.37 eV for Ba on As (2−, spin 1/2) and 0.25 eV for Sn on Si (2−).", "The remaining notes are on the crystal's structure and ground state.", "At its size, the gap in r²SCAN+rVV10 is typically 20 to 40% too narrow, by our tests, and can be under half the real one."]}, "run_times": {"this_property": ["Our DFT code, r²SCAN single point (49 atoms, 2×2×2 k-mesh): 42 s on 4 vCPUs (AMD EPYC).", "Our DFT code, r²SCAN single point (49 atoms, 3×3×3 k-mesh): 23 s on 16 vCPUs (AMD EPYC).", "Our DFT code, r²SCAN single point with band energies, 4 runs (49 atoms): from 41 s (3×3×3 k-mesh, bands at 4 k-points) to 87 s (2×2×2 k-mesh, bands at 30 k-points) on 16 vCPUs, summing to 4.3 min.", "Our DFT code, HSE06 single point with band energies (49 atoms, 4 k-points, bands at 1 k-point): 15 min on 32 vCPUs (Intel Xeon).", "Our DFT code, r²SCAN DFPT Γ-point phonons, permittivity and Born charges with their ground state (49 atoms, 3×3×3 k-mesh, further k-points of its own for the field's response): 40 min on 16 vCPUs (Intel Xeon).", "Our DFT code, r²SCAN DFPT Γ-point phonons with their ground state (49 atoms, 4×4×4 k-mesh): 44 min on 16 vCPUs (Intel Xeon).", "pydefect, finite-size charge corrections, 189 runs: 1 to 3 s each on 4 vCPUs, summing to 6.4 min.", "Its runs, timed or not, include those on the perfect crystal, and any on an element, but not those behind its hull of competing phases."]}}